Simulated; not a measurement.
{"formula": "SiO2", "space_group": "C2/c", "property": "band gap under pressure", "method": {"name": "r²SCAN, from cells of slightly less and more volume with the shape and atoms relaxed, at 0 K", "program": "dft", "known_error": "In our tests of r²SCAN on nine mostly stiff crystals without moments, the gap's dE/d ln V was on average 1.0 eV from the measured one and its dE/dP 7 meV per GPa, though a soft crystal's error per GPa can be many times that."}, "notes": ["The remaining notes are on the crystal's structure and ground state.", "The measured crystal that matches it was made under high pressure, and may be only metastable at normal pressure.", "A real form can lie above another if it is made at high pressure or temperature. DFT can also misrank two forms, as r²SCAN puts rutile above anatase, and hcp Co above bcc.", "The gap in r²SCAN is typically 20 to 30% too narrow, by our tests."], "caution": "The crystal's structure or ground state is in some doubt; see the notes after the results.", "structure": {"cell": {"a": 7.148, "b": 12.396, "c": 7.134, "beta": 119.56}, "sites": [["Si", "8f", 0.1822, 0.1415, 0.0725], ["Si", "8f", 0.216, 0.4081, 0.4588], ["O", "4c", 0.25, 0.25, 0], ["O", "4e", 0, 0.3659, 0.25], ["O", "8f", 0.0759, 0.1261, 0.5606], ["O", "8f", 0.209, 0.4617, 0.977], ["O", "8f", 0.2343, 0.3536, 0.6721]], "relaxed_in": "r²SCAN", "starting_structure": "a measured one from the Crystallography Open Database"}, "values": {"gap_slope_with_pressure_meV_per_GPa": 58.0, "gap_slope_with_log_volume_eV": -5.92, "least_direct_gap_slope_with_log_volume_eV": -8.05, "hydrostatic_bulk_modulus_GPa": 102}, "measured": ["The measured bulk modulus is 103 GPa, in a fit that includes two high-pressure phases, at room temperature, by x-ray diffraction under pressure, on single crystals (Bykova et al., Nature Communications, 2018).", "A bulk modulus that is fitted to volumes under pressure depends on how fast the fit lets it rise with pressure, and can be off by several per cent. At room temperature it also tends to lie below its value at 0 K.", "Measured: bulk modulus 96 GPa (coesite, single crystal, 298 K, isothermal, diamond-anvil single-crystal XRD).", "Measured: bulk modulus 96 GPa (coesite, single crystal, isothermal, static compression).", "Measured: bulk modulus 103 GPa (coesite-I (monoclinic), single crystal, single-crystal XRD in diamond anvil cell)."], "ground_state": {"method": "r²SCAN", "program": "dft", "energy_above_hull_meV_per_atom": 14, "band_gap_eV": 6.53, "magnetic_order": "none"}, "notes_on_the_results": {"notes": ["With 2% less and more volume (steps of 0.02 in ln V), and the shape and atoms relaxed, the pressure changes by +2.07 and −2.01 GPa, which is a bulk modulus of 102 GPa. Each 1% of volume changes a by 0.46%, b by 0.26% and c by 0.46%, and the angles too.", "The r²SCAN gap changes by +119 meV when squeezed and by −118 meV when stretched, so dE/d ln V is −5.92 eV and dE/dP is 58.0 meV per GPa.", "The least direct gap changes by +162 meV when squeezed and by −160 meV when stretched, so its dE/d ln V is −8.05 eV and its dE/dP is 78.9 meV per GPa.", "The remaining notes are on the crystal's structure and ground state.", "The crystal lies 14 meV per atom above another structure of this formula, a measured one (COD 9005017) in space group P3_221."]}, "run_times": {"this_property": ["r²SCAN relaxation in a fixed cell, 7 runs (24 atoms, 135 k-points): from 10 s (2 steps) to 44 s (5 steps) on 16 vCPUs (AMD EPYC), summing to 2.4 min.", "r²SCAN single point with band energies, 3 runs (24 atoms, bands at 25 k-points): from 6 s to 9 s (both of those: 40 k-points) on 16 vCPUs (AMD EPYC), summing to 22 s.", "Together these used 44 vCPU-minutes."]}}